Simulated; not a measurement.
{"formula": "Sr3CoRu2O9", "space_group": "P-3m1", "property": "electric field gradients and quadrupole couplings", "method": {"name": "r²SCAN+U (U = 2.3 eV on Co)", "program": "dft", "known_error": "In our tests on 74 crystals, none a known magnet or with a U, 83 quadrupole couplings lay typically 10% from the measured ones, but small ones can be far off, and in four salts with nearly degenerate d orbitals Fe's Mössbauer splittings were mostly 1.6 to 3 times too large."}, "notes": ["The gradients are for atoms at rest. Vzz is the tensor's principal value of largest size. A coupling is the size of eQVzz/h, for the isotope's tabulated quadrupole moment Q (Stone, IAEA, INDC(NDS)-0833, 2021). A site's number counts its element's sites in the structure's order.", "The gradients are those of the magnetic state, whose order, uneven filling of the orbitals or slight distortion can give a site a gradient or an asymmetry that the structure's symmetry forbids. Where it makes a site's atoms differ, the largest is given. An NQR line leaves out the hyperfine field of that order, which would split it.", "The remaining notes are on the crystal's structure and ground state.", "r²SCAN+U can choose the wrong magnetic order, or give one to a crystal that really has none."], "caution": "The crystal's structure or ground state is in some doubt; see the notes after the results.", "structure": {"cell": {"a": 5.566, "c": 6.826}, "sites": [["Sr", "1a", 0, 0, 0], ["Sr", "2d", "1/3", "2/3", 0.3393], ["Co", "1b", 0, 0, 0.5], ["Ru", "2d", "1/3", "2/3", 0.8303], ["O", "3e", 0.5, 0, 0], ["O", "6i", 0.171, 0.829, 0.6729]], "relaxed_in": "r²SCAN+U (U = 2.3 eV on Co)", "starting_structure": "a calculated one from the Alexandria database"}, "values": {"sites": {"Sr1": {"Vzz_1e21_V_per_m2": -1.08, "asymmetry": 0.14, "isotope": "87Sr", "quadrupole_coupling_size_MHz": 7.95, "highest_NQR_line_MHz": 1.32}, "Sr2": {"Vzz_1e21_V_per_m2": 0.62, "asymmetry": 0.21, "isotope": "87Sr", "quadrupole_coupling_size_MHz": 4.6, "highest_NQR_line_MHz": 0.764}, "Co": {"Vzz_1e21_V_per_m2": 9.55, "asymmetry": 0.05, "Vzz_axis": "at 55° to its shortest bond (to O)", "isotope": "59Co", "quadrupole_coupling_size_MHz": 97.0, "highest_NQR_line_MHz": 20.8}, "Ru": {"Vzz_1e21_V_per_m2": -0.79, "asymmetry": 0.17, "isotope": "101Ru", "quadrupole_coupling_size_MHz": 8.83, "highest_NQR_line_MHz": 2.63}, "O1": {"Vzz_1e21_V_per_m2": 8.94, "asymmetry": 0.01, "isotope": "17O", "quadrupole_coupling_size_MHz": 5.53, "highest_NQR_line_MHz": 1.66}, "O2": {"Vzz_1e21_V_per_m2": 8.88, "asymmetry": 0.03, "isotope": "17O", "quadrupole_coupling_size_MHz": 5.5, "highest_NQR_line_MHz": 1.65}}}, "ground_state": {"method": "r²SCAN+U", "program": "dft", "energy_above_hull_meV_per_atom": 0, "magnetic_order": "antiferromagnetic"}, "notes_on_the_results": {"notes": ["By Löwdin's projections, Co's d orbitals hold 7.16 electrons, and dxy + dx²−y² − (dxz + dyz)/2 − dz² is +0.36, with z along the axis of Vzz. These counts move charge from anions to cations, so they compare only between sites with like neighbours, and to about 0.03 electron. A positive imbalance makes Vzz more positive, but uneven p orbitals, which aren't counted, often outweigh it.", "The remaining notes are on the crystal's structure and ground state.", "The electrons with a U may settle in several states, and this is the lowest that a search found in this cell.", "The crystal has moments on Ru, which has no U, and in our tests on such compounds the gap in r²SCAN+U was typically a third of HSE06's.", "The ground state leaves out spin–orbit coupling, which is strong on Ru, and can change or remove the moments, and with them the order and any gap."]}, "run_times": {"this_property": ["r²SCAN+U single point with electric field gradients (30 atoms, 120 k-points, spin-polarised): 37 s on 16 vCPUs (AMD EPYC).", "r²SCAN+U single point (30 atoms, 120 k-points, spin-polarised): 57 s on 16 vCPUs (AMD EPYC).", "Together these used 25 vCPU-minutes."]}}